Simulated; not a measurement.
{"formula": "RbAg2TaBr8", "space_group": "P-1", "property": "relaxed structure and formation energy", "method": {"name": "r²SCAN+rVV10", "program": "dft"}, "notes": ["A learned potential took the relaxation's first steps, and DFT finished it. No distortion of lower symmetry was looked for, except any that an order of spins or orbitals brings, so the crystal may be unstable against one.", "The values with spin–orbit coupling rest on a further run, with no atom moved. All the others leave it out.", "The hull is built from a list of measured and predicted phases of these elements, in the same method. Most of those were relaxed by a learned potential and then loosely by DFT, which in a few left the potential's cell as it was.", "In our tests the cohesive energies of 22 transition metals missed by 0.4 eV per atom on average, and a compound carries its elements' errors in proportion.", "A label such as Br1 counts that element's sites, in the structure's order.", "Our list of phases has no other structure of this formula, so none was compared.", "r²SCAN+rVV10 puts Cu's and Ag's filled d levels too high, so such a compound's gap is typically 1 to 2 eV too narrow, and can close."], "caution": "Some of these results are doubtful; see the notes after them.", "structure": {"cell": {"a": 6.534, "b": 7.169, "c": 8.773, "alpha": 70.85, "beta": 81.83, "gamma": 83.25}, "sites": [["Rb", "1a", 0, 0, 0], ["Ag", "2i", 0.4776, 0.4971, 0.8166], ["Ta", "1g", 0, 0.5, 0.5], ["Br", "2i", 0.0463, 0.5083, 0.782], ["Br", "2i", 0.1619, 0.8228, 0.3793], ["Br", "2i", 0.3474, 0.3092, 0.4866], ["Br", "2i", 0.4949, 0.8078, 0.9204]], "relaxed_in": "r²SCAN+rVV10", "before_relaxation": {"source": "a calculated one from the Alexandria database", "space_group": "P-1", "cell": {"a": 6.697, "b": 7.937, "c": 9.335, "alpha": 69.14, "beta": 83.48, "gamma": 87.18}, "sites": [["Rb", "1a", 0, 0, 0], ["Ag", "2i", 0.4912, 0.5264, 0.8336], ["Ta", "1g", 0, 0.5, 0.5], ["Br", "2i", 0.0882, 0.4803, 0.7659], ["Br", "2i", 0.1716, 0.7999, 0.3805], ["Br", "2i", 0.3265, 0.3366, 0.4597], ["Br", "2i", 0.4732, 0.7956, 0.9468]]}}, "values": {"formation_energy_eV_per_atom": -0.953, "energy_above_hull_meV_per_atom": 81, "cohesive_energy_eV_per_atom": 3.23, "band_gap_eV": 0.65, "gap_is_direct": true, "least_direct_gap_eV": 0.65, "density_g_per_cm3": 4.86, "volume_Å3_per_atom": 31.93, "magnetic_order": "none", "formation_energy_with_spin_orbit_eV_per_atom": -0.95, "band_gap_with_spin_orbit_eV": 0.61, "least_direct_gap_with_spin_orbit_eV": 0.61, "dimensions_of_bonding": 3, "is_polar": false, "nearest_neighbours_Å": {"Ta–Br": 2.5, "Ag–Br": 2.62, "Rb–Br": 3.42}, "neighbours": {"Rb": "8 Br at 3.42 to 3.95 Å [2 more Br at 4.49 Å]", "Ag": "4 Br at 2.62 to 2.87 Å [AgBr₄, with angles of 92 to 147°]", "Ta": "6 Br (2 at 2.50, 2 at 2.52 and 2 at 2.56 Å) [TaBr₆ octahedron]", "Br1": "1 Ta at 2.56 Å, 1 Ag at 2.87 Å (Ta–Br–Ag 110°) and 1 Rb at 3.54 Å", "Br2": "1 Ta at 2.50 Å and 1 Rb at 3.42 Å", "Br3": "1 Ta at 2.52 Å and 1 Ag at 2.72 Å (Ta–Br–Ag 102°)", "Br4": "2 Ag at 2.62 and 2.69 Å (77° apart) and 2 Rb at 3.43 and 3.95 Å"}, "shortest_distances_of_other_pairs_Å": {"Ag–Ag": 3.29}, "lowest_mixture_of_other_formulas": [{"formula": "RbTaBr6", "space_group": "C2/c", "share_of_atoms": 0.667, "formation_energy_eV_per_atom": -1.334, "structure_is_from": "OQMD"}, {"formula": "AgBr", "space_group": "Fm-3m", "share_of_atoms": 0.333, "formation_energy_eV_per_atom": -0.436, "structure_is_from": "the Materials Project"}], "energy_above_that_mixture_meV_per_atom": 81}, "notes_on_the_results": {"notes": ["With a gap as narrow as this crystal's, r²SCAN+rVV10 can put the wrong valley lowest, as it does in Ge.", "Through its 4 Br, Ag shares an edge with 1 Ag, and corners with 2 Ta. Through its 6 Br, Ta shares corners with 4 Ag. That count leaves out Rb.", "The formation energy is relative to bcc Rb, fcc Ag, bcc Ta and solid Br₂.", "No lower state came from starting with parallel or opposed spins.", "The band gap is direct, at the zone-boundary point k = (0.5, 0, 0.5). Here k is in the reciprocal axes of the conventional cell."], "on_the_method": {"known_error": "On compounds with a large volume per atom in our tests, it missed measured formation enthalpies by 0.06 eV per atom and volumes by 1.7% on average. Its competing phases and elements may have used any of our builds. Put on one zero, their energies agreed within 0.13 meV per atom in nine of ten, but about one magnetic run in fifty ended in another state."}}, "run_times": {"relaxation_and_ground_state": ["The learned potential PET-MAD, first guess at the structure, which DFT may not use (12 atoms): 16 s on 4 vCPUs (AMD EPYC).", "r²SCAN+rVV10 single point, 4 runs (12 atoms): from 5 s (112 k-points) to 14 s (128 k-points) on 16 vCPUs, summing to 41 s.", "r²SCAN+rVV10 single point, 2 runs (12 atoms, 36 k-points): 14 s and 18 s (light settings) on 4 vCPUs (Intel Xeon).", "r²SCAN+rVV10 relaxation, 2 runs (12 atoms, 48 k-points): 12 s (2 steps) and 23 s (10 steps) on 16 vCPUs (Intel Xeon).", "r²SCAN+rVV10 single point with band energies, 3 runs (12 atoms, 72 k-points): from 10 s (bands at 24 k-points) to 26 s (bands at 195 k-points) on 16 vCPUs (Intel Xeon), summing to 47 s.", "r²SCAN+rVV10+SOC single point with band energies (12 atoms, 36 k-points, bands at 12 k-points): 16 s on 16 vCPUs (Intel Xeon).", "Together these used 40 vCPU-minutes."]}}